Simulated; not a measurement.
{"material": "amorphous Ta₀.₆Hf₀.₄O₂.₃ on GaAs", "family": "amorphous insulators on silicon, germanium and other cubic channels", "design": {"channel": "GaAs", "host": "Ta", "guest": "Hf", "share": 0.4, "nitrogen": 0}, "what": "one periodic stack of amorphous Ta₀.₆Hf₀.₄O₂.₃ and GaAs(001), with two interfaces", "formula": "Ga48Hf15Ta22As40O97", "method": "A stack is periodic, with two abrupt interfaces on GaAs(001), and has no native oxide, interlayer, hydrogen or fixed charge. Both of the channel's faces end in Ga. The insulator has just enough extra anions to take the electrons of the faces' cut bonds. The insulator was melted and quenched between the faces by the learned potential PET-MAD, with every mass set to 25 u, under restraints that keep the channel whole, its back bonds free of anions, the anions apart and the film unpolarised. Then r²SCAN relaxed it for up to about eight steps at one k-point, with the channel's inner planes held, and lined up the two sides by the potentials at their atoms. The insulator's edges are medians over 6 cells of the glass alone, which PET-MAD quenched and r²SCAN relaxed. They are from PBE0 with 1/ε∞ of exact exchange, in one snapshot of PET-MAD's zero-point and 300 K vibrations. The channel's edges are HSE06's at r²SCAN's lattice, with the valence edge raised as spin–orbit coupling raises r²SCAN's. The code is our DFT code, but for the channel's lattice and spin–orbit shift and the glass's ε∞, which are VASP's.", "check_against_measurements": {"summary": "This method failed its check, against internal photoemission from one group on 12 channels and photoemission from seven groups on silicon. Between channels, a change in the insulator's conduction edge over the channel's valence edge was 0.68 eV off (root mean square), where 0.5 was allowed and predicting no change gives 0.70. A change of insulator was 0.69 eV off for electrons, against 0.64, and 0.87 for holes, against 0.92. Without silica, both were about twice as far off as predicting no change. Against internal photoemission, the conduction edges of insulators other than silica lay 0.5 eV too low on silicon, on average, and 0.5 eV too high on germanium. Barriers for holes were 0.7 eV too high on average, and Al₂O₃'s and HfO₂'s on silicon 0.9 to 2.3 eV too high. Nine of the alloy channels weren't compared, SiGe among them. The channel's gap, which the barrier for electrons subtracts, is unchecked, as are the density, the permittivity and the bonds.", "properties": {}}, "caveats": ["The potential feels no long-range field, and it sets where the ions near the interface end up, and so the interface's dipole. Melting eight pairs again in r²SCAN moved their mean barriers by up to 0.7 eV, and the standard errors leave that out.", "A stack has a gap if r²SCAN gives it over 0.3 eV at its one k-point. The others are averaged in, and the mean is unsound if they are the majority.", "By our own rule, a cell is partly crystallised if its cations' strongest Bragg peak is over half a perfect crystal's. Glassy ones have 0.15 to 0.4 of it, and some lie between.", "The hybrid's gaps of these glasses can miss those of real films by about 2 eV either way. Silica's is 9.9 eV against a measured 8.9 (Afanas'ev and Stesmans, 2000)."], "this_stack": {"electron_barrier_ev": 2.009, "hole_barrier_ev": 2.394, "r2scan_gap_at_one_k_point_ev": 1.806}, "mean_of_all_stacks": {"electron_barrier_ev": 1.316, "hole_barrier_ev": 3.085, "percent_with_a_gap": 100.0}, "partly_crystallised": false, "strongest_bragg_peak_of_the_cations": 0.258, "mean_atom_of_the_channel_faces": {"bonds_to_insulator_anions": 1.938, "bonds_to_insulator_cations": 0.0, "bonds_along_the_face": 0.0, "share_with_under_four_bonds": 0.062}, "largest_force_left_ev_angstrom": 0.054, "quench_ps": 13.8, "structure_from_learned_potential": {"lattice_angstrom": [[11.336, 0.0, 0.0], [0.0, 11.336, 0.0], [0.0, 0.0, 32.617]], "sites_fractional": [["Ga", 0.0247, 0.0104, 0.437], ["Ga", 0.2452, 0.2362, 0.422], ["Ga", 0.0339, 0.5097, 0.4244], ["Ga", 0.2275, 0.7145, 0.4343], ["Ga", 0.537, 0.0338, 0.4404], ["Ga", 0.73, 0.251, 0.4402], ["Ga", 0.4536, 0.4595, 0.4317], ["Ga", 0.7684, 0.7334, 0.4355], ["As", 0.1241, 0.3648, 0.382], ["As", 0.3907, 0.115, 0.3899], ["As", 0.1235, 0.867, 0.3925], ["As", 0.3747, 0.6221, 0.3902], ["As", 0.6192, 0.3743, 0.3928], ["As", 0.8739, 0.1282, 0.3979], ["As", 0.6312, 0.8721, 0.3983], ["As", 0.8852, 0.6231, 0.3866], ["Ga", 0.9889, 0.2418, 0.3464], ["Ga", 0.2522, 0.9939, 0.3488], ["Ga", 0.0002, 0.7542, 0.3455], ["Ga", 0.2518, 0.5013, 0.3453], ["Ga", 0.5009, 0.2491, 0.3465], ["Ga", 0.7505, 0.998, 0.3515], ["Ga", 0.5035, 0.7543, 0.3499], ["Ga", 0.7503, 0.5, 0.3477], ["As", 0.125, 0.125, 0.3041], ["As", 0.375, 0.375, 0.3041], ["As", 0.125, 0.625, 0.3041], ["As", 0.375, 0.875, 0.3041], ["As", 0.625, 0.125, 0.3041], ["As", 0.875, 0.375, 0.3041], ["As", 0.625, 0.625, 0.3041], ["As", 0.875, 0.875, 0.3041], ["Ga", 0.0, 0.0, 0.2607], ["Ga", 0.25, 0.25, 0.2607], ["Ga", 0.0, 0.5, 0.2607], ["Ga", 0.25, 0.75, 0.2607], ["Ga", 0.5, 0.0, 0.2607], ["Ga", 0.75, 0.25, 0.2607], ["Ga", 0.5, 0.5, 0.2607], ["Ga", 0.75, 0.75, 0.2607], ["As", 0.125, 0.375, 0.2172], ["As", 0.375, 0.125, 0.2172], ["As", 0.125, 0.875, 0.2172], ["As", 0.375, 0.625, 0.2172], ["As", 0.625, 0.375, 0.2172], ["As", 0.875, 0.125, 0.2172], ["As", 0.625, 0.875, 0.2172], ["As", 0.875, 0.625, 0.2172], ["Ga", 0.0, 0.25, 0.1738], ["Ga", 0.25, 0.0, 0.1738], ["Ga", 0.0, 0.75, 0.1738], ["Ga", 0.25, 0.5, 0.1738], ["Ga", 0.5, 0.25, 0.1738], ["Ga", 0.75, 0.0, 0.1738], ["Ga", 0.5, 0.75, 0.1738], ["Ga", 0.75, 0.5, 0.1738], ["As", 0.125, 0.125, 0.1303], ["As", 0.375, 0.375, 0.1303], ["As", 0.125, 0.625, 0.1303], ["As", 0.375, 0.875, 0.1303], ["As", 0.625, 0.125, 0.1303], ["As", 0.875, 0.375, 0.1303], ["As", 0.625, 0.625, 0.1303], ["As", 0.875, 0.875, 0.1303], ["Ga", 0.0017, 0.0001, 0.0886], ["Ga", 0.2458, 0.2558, 0.0888], ["Ga", 0.0001, 0.5007, 0.0868], ["Ga", 0.2564, 0.7438, 0.0857], ["Ga", 0.5064, 0.9957, 0.0875], ["Ga", 0.7471, 0.2543, 0.0849], ["Ga", 0.502, 0.5021, 0.0845], ["Ga", 0.7448, 0.7563, 0.0867], ["As", 0.1357, 0.3889, 0.0433], ["As", 0.3745, 0.1259, 0.0516], ["As", 0.1286, 0.8763, 0.0448], ["As", 0.3889, 0.6347, 0.0387], ["As", 0.6214, 0.3729, 0.0374], ["As", 0.8898, 0.1336, 0.0443], ["As", 0.6466, 0.898, 0.0406], ["As", 0.8668, 0.6225, 0.0439], ["Ga", 0.0372, 0.2385, 0.0038], ["Ga", 0.245, 0.0195, 0.0068], ["Ga", 0.9652, 0.7836, 0.0114], ["Ga", 0.2906, 0.4758, 0.9982], ["Ga", 0.4717, 0.2473, 0.001], ["Ga", 0.8127, 0.0075, 0.9915], ["Ga", 0.5314, 0.7699, 0.9978], ["Ga", 0.733, 0.5195, 0.9964], ["O", 0.9456, 0.2052, 0.7214], ["O", 0.3358, 0.1324, 0.9161], ["O", 0.1498, 0.127, 0.4506], ["O", 0.9707, 0.6201, 0.6107], ["O", 0.3312, 0.3541, 0.4487], ["O", 0.2598, 0.236, 0.7062], ["O", 0.3635, 0.4763, 0.8475], ["Hf", 0.9244, 0.8364, 0.5177], ["Ta", 0.457, 0.0077, 0.9361], ["O", 0.4247, 0.7724, 0.7252], ["Ta", 0.5799, 0.6069, 0.9176], ["O", 0.9685, 0.7713, 0.8383], ["Hf", 0.5517, 0.6164, 0.5158], ["O", 0.299, 0.2966, 0.7962], ["O", 0.5246, 0.8822, 0.8013], ["O", 0.7423, 0.3371, 0.4904], ["Hf", 0.6485, 0.5005, 0.6717], ["O", 0.8009, 0.9205, 0.5467], ["O", 0.5286, 0.1184, 0.9692], ["O", 0.3737, 0.8811, 0.6614], ["Ta", 0.4137, 0.4602, 0.7935], ["Hf", 0.1073, 0.1461, 0.7007], ["Ta", 0.8107, 0.4979, 0.5009], ["Ta", 0.1092, 0.153, 0.5107], ["O", 0.7736, 0.5311, 0.7199], ["O", 0.7505, 0.4899, 0.6233], ["O", 0.4589, 0.2289, 0.7253], ["O", 0.3126, 0.4698, 0.7457], ["O", 0.7202, 0.8997, 0.839], ["O", 0.9198, 0.5685, 0.7913], ["O", 0.6054, 0.0432, 0.5569], ["O", 0.5976, 0.9096, 0.6306], ["O", 0.7126, 0.6484, 0.89], ["O", 0.4772, 0.7349, 0.4743], ["Ta", 0.3986, 0.8475, 0.5044], ["O", 0.2555, 0.813, 0.4787], ["Hf", 0.9193, 0.3179, 0.5902], ["Ta", 0.1139, 0.3092, 0.7953], ["Hf", 0.1617, 0.5631, 0.7296], ["O", 0.144, 0.9751, 0.6956], ["O", 0.8298, 0.1088, 0.9472], ["O", 0.1626, 0.571, 0.4532], ["O", 0.0683, 0.3914, 0.7484], ["O", 0.687, 0.6715, 0.7799], ["O", 0.3082, 0.3653, 0.5511], ["Ta", 0.5349, 0.8188, 0.6747], ["Ta", 0.5459, 0.757, 0.767], ["O", 0.2308, 0.3718, 0.904], ["Hf", 0.1989, 0.2446, 0.5939], ["O", 0.3312, 0.8208, 0.5586], ["O", 0.5479, 0.3046, 0.558], ["O", 0.9152, 0.0303, 0.875], ["O", 0.1178, 0.173, 0.6403], ["Ta", 0.8803, 0.915, 0.836], ["O", 0.5719, 0.6669, 0.6629], ["Hf", 0.6251, 0.2922, 0.7377], ["O", 0.8909, 0.4464, 0.5509], ["O", 0.6985, 0.1378, 0.7437], ["O", 0.886, 0.8728, 0.9765], ["O", 0.1075, 0.4403, 0.8303], ["O", 0.1422, 0.633, 0.7866], ["O", 0.0149, 0.2705, 0.9487], ["O", 0.9301, 0.469, 0.4642], ["O", 0.4578, 0.5563, 0.5657], ["Ta", 0.3401, 0.1577, 0.7604], ["O", 0.7867, 0.2184, 0.5726], ["Ta", 0.2792, 0.5368, 0.8958], ["O", 0.7307, 0.4752, 0.8355], ["O", 0.6851, 0.5354, 0.543], ["O", 0.4629, 0.6209, 0.7886], ["Ta", 0.5874, 0.0277, 0.8279], ["O", 0.0705, 0.8066, 0.5516], ["Hf", 0.8176, 0.6074, 0.5856], ["O", 0.5552, 0.7942, 0.5419], ["O", 0.2483, 0.5553, 0.9522], ["Ta", 0.7693, 0.5249, 0.7821], ["Ta", 0.9254, 0.1778, 0.9075], ["Hf", 0.0838, 0.5179, 0.6379], ["O", 0.1993, 0.6492, 0.6165], ["O", 0.1018, 0.3902, 0.5944], ["O", 0.0131, 0.0082, 0.4955], ["O", 0.6129, 0.6318, 0.976], ["O", 0.7245, 0.3354, 0.6881], ["O", 0.1357, 0.3152, 0.4965], ["Ta", 0.7966, 0.4763, 0.8908], ["Ta", 0.2049, 0.2233, 0.9266], ["O", 0.5518, 0.3756, 0.7901], ["O", 0.3404, 0.3015, 0.6252], ["O", 0.3312, 0.9924, 0.7451], ["O", 0.4216, 0.6337, 0.902], ["O", 0.8737, 0.663, 0.5242], ["O", 0.0226, 0.201, 0.5581], ["Hf", 0.3715, 0.3749, 0.6873], ["O", 0.3248, 0.9506, 0.9653], ["O", 0.7148, 0.1291, 0.8235], ["O", 0.4468, 0.992, 0.4852], ["O", 0.7376, 0.7554, 0.5973], ["O", 0.6311, 0.8396, 0.721], ["O", 0.7008, 0.61, 0.4696], ["O", 0.0126, 0.5393, 0.6957], ["O", 0.9037, 0.9913, 0.7871], ["O", 0.525, 0.4426, 0.714], ["Ta", 0.2014, 0.7176, 0.5658], ["O", 0.1953, 0.7311, 0.7126], ["O", 0.6071, 0.453, 0.911], ["O", 0.8104, 0.4877, 0.9495], ["O", 0.9478, 0.3664, 0.6493], ["O", 0.9368, 0.543, 0.8753], ["O", 0.442, 0.5026, 0.4868], ["O", 0.9773, 0.2339, 0.8119], ["Hf", 0.6606, 0.1929, 0.5341], ["O", 0.2178, 0.5923, 0.531], ["Ta", 0.6558, 0.8882, 0.5752], ["Ta", 0.0461, 0.6119, 0.8323], ["Hf", 0.8436, 0.1598, 0.7761], ["O", 0.1651, 0.1445, 0.9815], ["O", 0.8792, 0.8296, 0.4596], ["O", 0.8407, 0.3054, 0.8881], ["Hf", 0.8976, 0.3876, 0.7075], ["O", 0.6372, 0.1397, 0.4689], ["O", 0.7943, 0.3497, 0.7659], ["O", 0.0971, 0.1607, 0.8898], ["O", 0.5281, 0.8563, 0.9488], ["O", 0.4645, 0.1133, 0.8005], ["O", 0.2343, 0.1239, 0.5442], ["O", 0.1634, 0.1487, 0.7662], ["O", 0.5283, 0.0199, 0.8813], ["Hf", 0.2561, 0.4454, 0.4982], ["Ta", 0.2731, 0.8753, 0.7069], ["O", 0.2333, 0.4826, 0.6749], ["Ta", 0.4446, 0.4026, 0.5853], ["O", 0.4997, 0.4337, 0.6397], ["O", 0.1673, 0.6373, 0.8743], ["O", 0.3537, 0.3357, 0.9775]]}, "structure_after_r2scan": {"lattice_angstrom": [[11.336, 0.0, 0.0], [0.0, 11.336, 0.0], [0.0, 0.0, 32.617]], "sites_fractional": [["Ga", 0.0143, 0.0114, 0.4372], ["Ga", 0.2355, 0.2362, 0.4238], ["Ga", 0.0243, 0.5126, 0.4241], ["Ga", 0.2211, 0.7177, 0.4341], ["Ga", 0.5267, 0.0317, 0.4401], ["Ga", 0.7208, 0.2462, 0.4395], ["Ga", 0.4446, 0.4596, 0.4324], ["Ga", 0.7581, 0.7336, 0.4358], ["As", 0.1182, 0.3664, 0.3828], ["As", 0.3832, 0.1171, 0.3904], ["As", 0.1174, 0.8692, 0.3928], ["As", 0.3696, 0.6228, 0.3906], ["As", 0.612, 0.3744, 0.3933], ["As", 0.8678, 0.1282, 0.3972], ["As", 0.6238, 0.8717, 0.3981], ["As", 0.8782, 0.6265, 0.3863], ["Ga", 0.9872, 0.2408, 0.3464], ["Ga", 0.2493, 0.9931, 0.349], ["Ga", 0.9989, 0.7535, 0.3455], ["Ga", 0.2492, 0.4995, 0.3459], ["Ga", 0.4979, 0.2474, 0.3467], ["Ga", 0.7471, 0.996, 0.3513], ["Ga", 0.5003, 0.7519, 0.3498], ["Ga", 0.7472, 0.4976, 0.3481], ["As", 0.125, 0.125, 0.3041], ["As", 0.375, 0.375, 0.3041], ["As", 0.125, 0.625, 0.3041], ["As", 0.375, 0.875, 0.3041], ["As", 0.625, 0.125, 0.3041], ["As", 0.875, 0.375, 0.3041], ["As", 0.625, 0.625, 0.3041], ["As", 0.875, 0.875, 0.3041], ["Ga", 0.0, 0.0, 0.2607], ["Ga", 0.25, 0.25, 0.2607], ["Ga", 0.0, 0.5, 0.2607], ["Ga", 0.25, 0.75, 0.2607], ["Ga", 0.5, 0.0, 0.2607], ["Ga", 0.75, 0.25, 0.2607], ["Ga", 0.5, 0.5, 0.2607], ["Ga", 0.75, 0.75, 0.2607], ["As", 0.125, 0.375, 0.2172], ["As", 0.375, 0.125, 0.2172], ["As", 0.125, 0.875, 0.2172], ["As", 0.375, 0.625, 0.2172], ["As", 0.625, 0.375, 0.2172], ["As", 0.875, 0.125, 0.2172], ["As", 0.625, 0.875, 0.2172], ["As", 0.875, 0.625, 0.2172], ["Ga", 0.0, 0.25, 0.1738], ["Ga", 0.25, 0.0, 0.1738], ["Ga", 0.0, 0.75, 0.1738], ["Ga", 0.25, 0.5, 0.1738], ["Ga", 0.5, 0.25, 0.1738], ["Ga", 0.75, 0.0, 0.1738], ["Ga", 0.5, 0.75, 0.1738], ["Ga", 0.75, 0.5, 0.1738], ["As", 0.125, 0.125, 0.1303], ["As", 0.375, 0.375, 0.1303], ["As", 0.125, 0.625, 0.1303], ["As", 0.375, 0.875, 0.1303], ["As", 0.625, 0.125, 0.1303], ["As", 0.875, 0.375, 0.1303], ["As", 0.625, 0.625, 0.1303], ["As", 0.875, 0.875, 0.1303], ["Ga", 0.0017, 0.9989, 0.0886], ["Ga", 0.2464, 0.2546, 0.0886], ["Ga", 0.0022, 0.4978, 0.0867], ["Ga", 0.257, 0.7426, 0.0859], ["Ga", 0.5067, 0.9956, 0.0876], ["Ga", 0.7505, 0.2512, 0.0856], ["Ga", 0.5025, 0.5004, 0.0843], ["Ga", 0.7478, 0.7534, 0.0867], ["As", 0.1336, 0.3825, 0.0421], ["As", 0.3768, 0.1263, 0.0514], ["As", 0.128, 0.8732, 0.0453], ["As", 0.3866, 0.6319, 0.0382], ["As", 0.6239, 0.3674, 0.0392], ["As", 0.8862, 0.1269, 0.0439], ["As", 0.6431, 0.8912, 0.0406], ["As", 0.8691, 0.6186, 0.044], ["Ga", 0.0347, 0.2291, 0.0036], ["Ga", 0.2482, 0.0144, 0.0086], ["Ga", 0.9675, 0.7779, 0.0111], ["Ga", 0.2899, 0.4708, 0.9984], ["Ga", 0.4776, 0.2448, 0.0005], ["Ga", 0.7991, 0.9931, 0.994], ["Ga", 0.5295, 0.7622, 0.997], ["Ga", 0.7342, 0.5122, 0.9984], ["O", 0.9383, 0.1885, 0.7204], ["O", 0.3229, 0.1083, 0.9157], ["O", 0.1358, 0.1284, 0.4507], ["O", 0.9505, 0.6188, 0.6139], ["O", 0.3239, 0.3539, 0.4495], ["O", 0.2526, 0.223, 0.704], ["O", 0.3575, 0.4533, 0.848], ["Hf", 0.9057, 0.8424, 0.5184], ["Ta", 0.4544, 0.999, 0.9367], ["O", 0.4136, 0.7532, 0.7243], ["Ta", 0.5722, 0.5813, 0.9206], ["O", 0.9564, 0.7499, 0.838], ["Hf", 0.537, 0.6198, 0.517], ["O", 0.2944, 0.2804, 0.7945], ["O", 0.5064, 0.8637, 0.802], ["O", 0.732, 0.335, 0.489], ["Hf", 0.6437, 0.4779, 0.6683], ["O", 0.781, 0.924, 0.5485], ["O", 0.5261, 0.1139, 0.9676], ["O", 0.3641, 0.8534, 0.6591], ["Ta", 0.4031, 0.4429, 0.7935], ["Hf", 0.0992, 0.1329, 0.6985], ["Ta", 0.7936, 0.494, 0.4994], ["Ta", 0.0832, 0.1637, 0.5103], ["O", 0.7599, 0.509, 0.7204], ["O", 0.7519, 0.4656, 0.6183], ["O", 0.4518, 0.2147, 0.7236], ["O", 0.3055, 0.4538, 0.7448], ["O", 0.7075, 0.8785, 0.8354], ["O", 0.8992, 0.5431, 0.7938], ["O", 0.5842, 0.0424, 0.5603], ["O", 0.5875, 0.9014, 0.6348], ["O", 0.7041, 0.6217, 0.892], ["O", 0.4671, 0.741, 0.4754], ["Ta", 0.3863, 0.8525, 0.5052], ["O", 0.2451, 0.8168, 0.4782], ["Hf", 0.8871, 0.3332, 0.5927], ["Ta", 0.1063, 0.2899, 0.7941], ["Hf", 0.1548, 0.5503, 0.7304], ["O", 0.1382, 0.9624, 0.6914], ["O", 0.8153, 0.0899, 0.9481], ["O", 0.1549, 0.5737, 0.4519], ["O", 0.0614, 0.3741, 0.7474], ["O", 0.663, 0.6417, 0.7824], ["O", 0.2862, 0.3692, 0.5503], ["Ta", 0.5264, 0.796, 0.6756], ["Ta", 0.5297, 0.7374, 0.7683], ["O", 0.2205, 0.3488, 0.905], ["Hf", 0.1736, 0.25, 0.5927], ["O", 0.3134, 0.8264, 0.5588], ["O", 0.5253, 0.3007, 0.5519], ["O", 0.8983, 0.0071, 0.8749], ["O", 0.104, 0.1684, 0.6392], ["Ta", 0.8682, 0.8944, 0.8347], ["O", 0.569, 0.6477, 0.6604], ["Hf", 0.619, 0.2767, 0.7346], ["O", 0.8801, 0.4532, 0.5485], ["O", 0.6906, 0.1211, 0.7406], ["O", 0.8836, 0.8659, 0.9778], ["O", 0.0985, 0.4199, 0.829], ["O", 0.1254, 0.6152, 0.7868], ["O", 0.0074, 0.2455, 0.9476], ["O", 0.9164, 0.4785, 0.4634], ["O", 0.4437, 0.554, 0.5661], ["Ta", 0.3348, 0.1414, 0.7581], ["O", 0.7646, 0.2243, 0.5725], ["Ta", 0.2684, 0.5145, 0.8965], ["O", 0.7216, 0.4486, 0.839], ["O", 0.6705, 0.5344, 0.5422], ["O", 0.4363, 0.6072, 0.7894], ["Ta", 0.5771, 0.0085, 0.8272], ["O", 0.0529, 0.8104, 0.5514], ["Hf", 0.8057, 0.6079, 0.5837], ["O", 0.5381, 0.7961, 0.5441], ["O", 0.2326, 0.5395, 0.9519], ["Ta", 0.7474, 0.4963, 0.7847], ["Ta", 0.9109, 0.1533, 0.908], ["Hf", 0.0711, 0.5207, 0.6393], ["O", 0.1806, 0.6546, 0.6167], ["O", 0.0788, 0.3967, 0.5953], ["O", 0.9909, 0.0163, 0.495], ["O", 0.6105, 0.6195, 0.9775], ["O", 0.7186, 0.3169, 0.6856], ["O", 0.1189, 0.3227, 0.4928], ["Ta", 0.7901, 0.4535, 0.8939], ["Ta", 0.1889, 0.1979, 0.9244], ["O", 0.5547, 0.3815, 0.786], ["O", 0.3206, 0.3024, 0.623], ["O", 0.3268, 0.9777, 0.7409], ["O", 0.4138, 0.6059, 0.9043], ["O", 0.8551, 0.6719, 0.5255], ["O", 0.9972, 0.2182, 0.5564], ["Hf", 0.3599, 0.363, 0.6847], ["O", 0.3303, 0.9385, 0.9693], ["O", 0.7054, 0.108, 0.8211], ["O", 0.4342, 0.9966, 0.4849], ["O", 0.7205, 0.7507, 0.5975], ["O", 0.6211, 0.8126, 0.7228], ["O", 0.6874, 0.6108, 0.4691], ["O", 0.0041, 0.5328, 0.6982], ["O", 0.8962, 0.9717, 0.7862], ["O", 0.5175, 0.4252, 0.7092], ["Ta", 0.1846, 0.7225, 0.5657], ["O", 0.1832, 0.7183, 0.713], ["O", 0.6034, 0.4271, 0.9168], ["O", 0.8108, 0.4718, 0.952], ["O", 0.9398, 0.3612, 0.6521], ["O", 0.93, 0.5181, 0.8766], ["O", 0.4276, 0.5087, 0.4869], ["O", 0.9694, 0.214, 0.8095], ["Hf", 0.643, 0.1856, 0.5341], ["O", 0.2029, 0.5976, 0.5307], ["Ta", 0.6388, 0.8875, 0.5783], ["Ta", 0.0306, 0.5917, 0.8327], ["Hf", 0.835, 0.1387, 0.7736], ["O", 0.1662, 0.1372, 0.9822], ["O", 0.8648, 0.8338, 0.4599], ["O", 0.8273, 0.2828, 0.8898], ["Hf", 0.8936, 0.3777, 0.7096], ["O", 0.6312, 0.1339, 0.4687], ["O", 0.7831, 0.3268, 0.7657], ["O", 0.0823, 0.1342, 0.888], ["O", 0.5296, 0.8484, 0.9484], ["O", 0.4567, 0.0959, 0.7984], ["O", 0.2075, 0.1317, 0.5436], ["O", 0.1584, 0.1326, 0.7639], ["O", 0.5217, 0.0086, 0.8807], ["Hf", 0.2408, 0.4508, 0.4971], ["Ta", 0.2633, 0.8595, 0.7042], ["O", 0.2247, 0.4773, 0.674], ["Ta", 0.4277, 0.3973, 0.5826], ["O", 0.4969, 0.4135, 0.6358], ["O", 0.1584, 0.6142, 0.873], ["O", 0.3723, 0.3449, 0.9776]]}, "definitions": "The barrier for holes is the channel's valence edge less the insulator's, and that for electrons is the insulator's conduction edge less the channel's. By our own rule, the glass's valence edge passes over one filled level for every 20 anions, which in oxides usually puts it 0.2 to 0.7 eV under the highest, and with nitrogen can put it further. Its conduction edge passes over up to as many empty levels that are spread over fewer than ten atoms.", "run_times": ["r²SCAN and HSE06 on the channel's crystal in our DFT code (8 atoms): 46 s on 16 vCPUs (Intel Xeon).", "melt, quench and vibrations of the glass with PET-MAD, 6 runs (99 atoms): 2,014 to 2,420 s each on 4 vCPUs (AMD EPYC).", "r²SCAN relaxation of the glass in our DFT code, 6 runs (99 atoms): 110 to 450 s each on 16 vCPUs (AMD EPYC, Intel Xeon).", "levels of the glass in our DFT code, once with HSE06 and twice with dielectric-dependent PBE0, 6 runs (99 atoms): 310 to 580 s each on 16 vCPUs (AMD EPYC, Intel Xeon).", "melt and quench of the insulator on the channel with PET-MAD, 10 runs (222 atoms): 1,087 to 1,449 s each on 16 vCPUs (AMD EPYC).", "r²SCAN relaxation of the stack in our DFT code, 10 runs (222 atoms): 251 to 593 s each on 16 vCPUs (AMD EPYC, Intel Xeon)."]}